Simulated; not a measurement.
{"formula": "BiF3", "space_group": "Pnma", "property": "Bader charges", "method": {"name": "r²SCAN, with Bader's analysis of the density", "program": "our DFT code", "known_error": "In our tests on over 100 crystals, our DFT code's and VASP's mean charges of an element differed by 0.01 e in the median, and by about 0.3 e at most, in perchlorates, where our DFT code's match a calculation with all the electrons."}, "notes": ["A Bader charge is not an oxidation state: in a salt it's usually smaller, and in an alloy it also counts how the atoms share the space.", "Our own script averages the atoms' charges, and gives any maximum of the density on a bond between two like atoms of a non-metal or metalloid to those atoms.", "The values leave out spin–orbit coupling.", "The remaining notes are on the crystal's structure and ground state.", "A crystal with this formula and space group has been made, but this one began from another, predicted structure, and needn't have the same arrangement of atoms.", "Without spin–orbit coupling, the gap in r²SCAN of a compound of Pb, Bi or Po can be far wider than the real one, as it is in PbTe and Bi₂Te₃.", "With spin–orbit coupling a gap in r²SCAN is usually too narrow, so it needn't be nearer the real one than the gap without."], "values": {"mean_charges_e": {"Bi": 2.31, "F": -0.77}, "mean_basin_volumes_Å3": {"Bi": 15.7, "F": 13.3}}, "structure": {"cell": {"a": 6.552, "b": 7.051, "c": 4.814}, "sites": [["Bi", "4c", 0.1369, 0.25, 0.0356], ["F", "4c", 0.4634, 0.25, 0.8759], ["F", "8d", 0.164, 0.5594, 0.8593]], "relaxed_in": "r²SCAN", "starting_structure": "a guess, made by putting other elements into a known structure and scaling its cell"}, "ground_state": {"method": "r²SCAN", "program": "our DFT code", "energy_above_hull_meV_per_atom": 0, "magnetic_order": "none"}, "notes_on_the_results": {"notes": ["The remaining notes are on the crystal's structure and ground state.", "The crystal's relaxation began in space group Pna2_1 with 16 atoms in the primitive cell, and ended within 0.03 Å of the higher symmetry of space group Pnma."]}, "run_times": {"this_property": ["Our DFT code, r²SCAN single point with Bader charges (16 atoms, 200 k-points): 19 s on 4 vCPUs (AMD EPYC)."]}}